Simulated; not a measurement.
{"formula": "NbSiO4", "space_group": "I4_1/amd", "property": "orbital make-up of the electronic states", "method": {"name": "r²SCAN, with Löwdin's projections of the states", "program": "our DFT code", "known_error": "In our tests on 61 crystals, our DFT code and VASP agreed within 0.05 eV on a centre and 1 point on a share nine times in ten, but another choice of orbitals often changes a share by 10 to 60% of itself, and typically moves a centre by 0.1 eV, or by 0.3 for an early metal's d and 0.7 for a metal's p."}, "notes": ["Our DFT code projects the states on free atoms' orbitals, made orthogonal by Löwdin's method, and our own script averages over energy, so counts and shares are approximate.", "A shell's centre is the mean energy of the middle 80% of its filled states, over all its element's atoms, and its marks are the means around their 10% and 90% points. Its count includes its share of the bonds, so a formally empty shell has one too.", "What a shell has below the lowest energy that is counted, as in the 2s bands of N, O and F, is left out, so its count can be short.", "Energies are from the valence-band top, and states are counted down to −12 eV. A shell may have gaps between its marks, so its centre is a mean and needn't be a level. Weight in a distant band can pull a mark far out, and the centre too.", "The shares of the highest filled and the lowest empty state are means over any states that are degenerate with them. Those within 0.3 eV can differ, since a flatter band nearby can outweigh that state.", "The rest of the states lies in shells that aren't named, such as most elements' outer s, or in no orbital, as between the atoms. Most metals' empty p shells aren't projected on, so their neighbours' counts and shares take in part of that weight.", "The remaining notes are on the crystal's structure and ground state.", "r²SCAN can choose the wrong magnetic order, or give one to a crystal that really has none."], "caution": "The crystal's structure or ground state is in some doubt; see the notes after the results.", "structure": {"origin_choice": 2, "cell": {"a": 6.612, "c": 5.861}, "sites": [["Nb", "4a", 0, 0.75, 0.125], ["Si", "4b", 0, 0.25, 0.375], ["O", "16h", 0, 0.0702, 0.1876]], "relaxed_in": "r²SCAN", "starting_structure": "a calculated one from the Alexandria database"}, "values": {"filled_shells": {"Nb 4d": {"electrons_per_atom": 2.7, "centre_eV": -5.47, "lower_mark_eV": -9.3, "upper_mark_eV": -0.4}, "Si 3p": {"electrons_per_atom": 0.8, "centre_eV": -7.93, "lower_mark_eV": -9.3, "upper_mark_eV": -5.6}, "O 2p": {"electrons_per_atom": 5.0, "centre_eV": -6.49, "lower_mark_eV": -9.3, "upper_mark_eV": -4.5}}, "shares_within_0.3_eV_of_the_valence_band_top_percent": {"Nb 4d": 75, "O 2p": 22, "Si 3p": 1, "the rest": 2}, "shares_within_0.3_eV_of_the_conduction_band_bottom_percent": {"Nb 4d": 80, "O 2p": 10, "Si 3p": 1, "the rest": 9}, "shares_of_the_highest_filled_state_percent": {"Nb 4d": 71, "O 2p": 27, "the rest": 2}, "shares_of_the_lowest_empty_state_percent": {"Nb 4d": 82, "O 2p": 7, "Si 3p": 1, "the rest": 10}}, "ground_state": {"method": "r²SCAN", "program": "our DFT code", "energy_above_hull_meV_per_atom": 101, "magnetic_order": "antiferromagnetic"}, "notes_on_the_results": {"notes": ["The remaining notes are on the crystal's structure and ground state.", "Without a U, the gap in r²SCAN of a compound with moments on an open d shell can be several times too narrow."]}, "run_times": {"this_property": ["Our DFT code, r²SCAN single point with density of states (12 atoms, 7×7×7 k-mesh, 13×13×13 k-mesh for the density of states, spin-polarised): 33 s on 16 vCPUs (AMD EPYC)."]}}